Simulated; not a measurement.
{"formula": "YBiO3", "space_group": "R3c", "property": "lattice thermal conductivity", "of": {"temperature_K": 300}, "method": {"name": "the phonons' Boltzmann equation with three-phonon, four-phonon and isotope scattering, and wave-like tunnelling between branches, on forces from r²SCAN", "program": "The DFT code, phono3py 4.13 and FourPhonon 1.3, with our own scripts for the force constants", "known_error": "In our test of r²SCAN near 300 K on 7 crystals with such strongly damped phonons, it was typically a factor of 1.4 from the measured value, and mostly too low."}, "notes": ["The crystal is taken as perfectly ordered, and any mixing of its elements on one kind of site, as in a solid solution, would usually lower the conductivity, and greatly if their masses differ widely.", "The conductivity is a mean over directions, for the perfect lattice as it is at 0 K, whether or not that survives to this temperature.", "The force constants were fitted to the forces in 142 randomly displaced supercells, with Born charges found by perturbation theory with r²SCAN.", "The strongest bonds set the cubic forces' share, which says little of a loosely held atom.", "The carriers' medians are weighted by the heat that each mode carries, and that of the free path needn't be the product of the other two. These medians follow whichever modes still carry the heat, so more scattering can raise them.", "Branches are counted from the lowest at each wavevector.", "The phonons' mesh has 729 wavevectors, and a listed mode's share of the heat is that of all its equivalent wavevectors together. The modes nearest Γ also stand for the longer waves that the mesh misses, so their shares, and those of the lowest frequencies, depend on the mesh.", "Tunnelling between branches is in the conductivity, and is left out of the shares of the heat and of the medians.", "The grains' walls are taken to scatter every phonon. The values by axis within one grain have the bulk crystal's tunnelling.", "Wavevectors q are in the reciprocal axes of the conventional cell.", "The vibrations are calculated without spin–orbit coupling, which can shift them with such heavy atoms.", "The remaining notes are on the crystal's structure and ground state.", "With spin–orbit coupling a gap in r²SCAN is usually too narrow, so it needn't be nearer the real one than the gap without."], "caution": "Some of these results are doubtful; see the notes after them.", "structure": {"cell": {"a": 6.055, "c": 15.025}, "sites": [["Y", "6a", 0, 0, 0], ["Bi", "6a", 0, 0, 0.2119], ["O", "18b", 0.0464, 0.2907, 0.1118]], "relaxed_in": "r²SCAN", "starting_structure": "a calculated one from the Materials Project"}, "values": {"conductivity_W_per_m_K": 3.4, "conductivity_by_axis_W_per_m_K": {"a": 3.4, "b": 3.4, "c": 3.5}, "isotopically_pure_conductivity_W_per_m_K": 3.4, "conductivity_in_100_nm_grains_W_per_m_K": 2.4, "conductivity_by_axis_within_one_100_nm_grain_W_per_m_K": {"a": 2.5, "b": 2.5, "c": 2.4}, "frequency_below_which_heat_is_carried_in_100_nm_grains_cm-1": {"50%": 49, "90%": 187}, "percent_of_heat_by_the_lowest_three_branches_in_100_nm_grains": 67, "lattice_thermal_diffusivity_mm2_per_s": 1.5, "isochoric_heat_capacity_MJ_per_m3_K": 2.2, "heat_carriers": {"median_free_path_nm": 35, "median_speed_km_per_s": 2.1, "median_lifetime_ps": 18, "percent_of_heat_capacity_that_carries_half_the_heat": 0.92}, "frequency_below_which_heat_is_carried_cm-1": {"50%": 41, "90%": 164}, "percent_of_heat_by_frequency_cm-1": {"0 to 25": 23, "25 to 50": 41, "50 to 75": 15, "75 to 100": 7, "100 to 125": 0, "125 to 150": 2, "150 to 175": 4, "175 to 200": 3, "200 to 225": 1, "over 225": 4}, "percent_of_heat_by_branch": {"1": 23, "2": 32, "3": 22, "4": 2, "5": 3, "6": 4, "7 to 30": 14}, "modes_that_carry_the_most_heat": [{"branch": 3, "at": "q = (1/9, 0, 0)", "equivalent_wavevectors": 6, "frequency_cm-1": 29, "speed_km_per_s": 4.1, "lifetime_ps": 21, "percent_of_heat": 4.3}, {"branch": 1, "at": "q = (0, 1/9, 1/3)", "equivalent_wavevectors": 6, "frequency_cm-1": 23, "speed_km_per_s": 2.2, "lifetime_ps": 76, "percent_of_heat": 4.2}, {"branch": 2, "at": "q = (0, 1/9, 1/3)", "equivalent_wavevectors": 6, "frequency_cm-1": 24, "speed_km_per_s": 2.3, "lifetime_ps": 70, "percent_of_heat": 4.1}, {"branch": 2, "at": "q = (1/9, 0, 0)", "equivalent_wavevectors": 6, "frequency_cm-1": 16, "speed_km_per_s": 2.2, "lifetime_ps": 67, "percent_of_heat": 4.0}, {"branch": 2, "at": "q = (1/9, 0, 1/3)", "equivalent_wavevectors": 6, "frequency_cm-1": 22, "speed_km_per_s": 2.1, "lifetime_ps": 68, "percent_of_heat": 3.5}, {"branch": 3, "at": "q = (0, 0, 1/3)", "equivalent_wavevectors": 2, "frequency_cm-1": 25, "speed_km_per_s": 3.1, "lifetime_ps": 72, "percent_of_heat": 3.5}, {"branch": 3, "at": "q = (0, 1/9, 1/3)", "equivalent_wavevectors": 6, "frequency_cm-1": 42, "speed_km_per_s": 4.0, "lifetime_ps": 19, "percent_of_heat": 3.4}, {"branch": 3, "at": "q = (1/9, 0, 1/3)", "equivalent_wavevectors": 6, "frequency_cm-1": 41, "speed_km_per_s": 3.8, "lifetime_ps": 18, "percent_of_heat": 2.9}], "heat_capacity_weighted_anharmonic_linewidth_percent_of_frequency": 4.1, "cubic_forces_at_classical_thermal_displacements_percent_of_harmonic": 16, "four_phonon_percent_of_heat_carrying_phonons_scattering": 13, "tunnelling_percent_of_conductivity": 11}, "ground_state": {"method": "r²SCAN", "program": "dft", "energy_above_hull_meV_per_atom": 65, "magnetic_order": "none"}, "notes_on_the_results": {"notes": ["The conductivity would be 13% higher without four-phonon scattering, and 1% lower in the relaxation-time approximation.", "Our own correction for the longest sound waves, which phono3py's mesh samples poorly, gives 13% of the conductivity.", "Tunnelling isn't calculated again for the mean values without four-phonon scattering, with one isotope of each element and in grains, but is held at 0.38 W/(m K).", "By the fitted force constants, the lowest optical mode at Γ is 78 cm⁻¹, moving the atoms mostly perpendicular to c, with 86% of its kinetic energy on Bi; and the lowest mode of the waves that double the cell, at q = (1/2, 0, 1/2), is 47 cm⁻¹, with 70% of its kinetic energy on Bi, 16% on Y and 15% on O.", "At 300 K its phonons are strongly damped. Heat then also shifts their frequencies, which is left out, and can change the value by a third or more.", "A separate calculation of its harmonic spectrum, by frozen waves, found no imaginary mode at its own wavevectors.", "The remaining notes are on the crystal's structure and ground state.", "Another structure of this formula, one built by analogy in space group C2/c, lies 14 meV per atom below the crystal.", "Without spin–orbit coupling, a wide gap in r²SCAN of an oxide of Bi is typically within about 10% of the measured edge of absorption."]}, "run_times": {"this_property": ["Drawing of randomly displaced supercells: 2 s on 4 vCPUs (AMD EPYC).", "r²SCAN single point, 132 runs: from 8 s (30 atoms, 4 k-points) to 30 s (40 atoms, 2×2×2 k-mesh) on 4 vCPUs (AMD EPYC), summing to 39 min.", "r²SCAN single point, 14 runs (50 atoms): from 8 s (2×2×2 k-mesh) to 17 s (12 k-points) on 16 vCPUs (AMD EPYC), summing to 3.0 min.", "r²SCAN DFPT permittivity and Born charges with their ground state (10 atoms, 4×4×4 k-mesh, further k-points of its own for the field's response): 30 s on 4 vCPUs (AMD EPYC).", "phono3py and FourPhonon, phonon Boltzmann transport with three-phonon scattering and randomly sampled four-phonon processes, after a fit of force constants to given forces (10 atoms, 729 three-phonon q-points): 2.3 min on 16 vCPUs (Intel Xeon).", "Together these used 4.1 vCPU-hours."]}}